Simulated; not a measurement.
{"formula": "UTeO5", "space_group": "Pbcm", "property": "refractive index and optical absorption", "method": {"name": "r²SCAN+rVV10 by independent particles, moved to HSE06's gap, without excitons, local fields, phonons or spin–orbit coupling", "program": "dft", "known_error": "In our tests on 54 crystals with direct gaps over 1.2 eV, it missed the refractive index measured below the gap by 3% on average, while Abbe numbers were about a quarter too high, and absorption near the edge was often only half the measured."}, "notes": ["The onsets share the error of HSE06's gap.", "The remaining notes are on the crystal's structure and ground state.", "Where empty 5f levels set the gap, that in r²SCAN+rVV10 can be far narrower than a hybrid functional's, and we haven't tested it against measurement.", "With spin–orbit coupling a gap in r²SCAN+rVV10 is usually too narrow, so it needn't be nearer the real one than the gap without."], "caution": "Some of these results are doubtful; see the notes after them.", "structure": {"cell": {"a": 5.258, "b": 10.119, "c": 7.801}, "sites": [["U", "4d", 0.03, 0.0132, 0.25], ["Te", "4c", 0.3775, 0.25, 0], ["O", "4d", 0.2485, 0.6142, 0.25], ["O", "4d", 0.2663, 0.216, 0.25], ["O", "4d", 0.3136, 0.9124, 0.25], ["O", "8e", 0.1532, 0.1026, 0.5212]], "relaxed_in": "r²SCAN+rVV10", "starting_structure": "a measured one from the Crystallography Open Database"}, "values": {"refractive_index_at_long_wavelengths": 2.06, "electronic_permittivity": 4.25, "refractive_index_at_589_nm": 2.12, "refractive_index_at_589_nm_by_polarisation": {"along a": 2.07, "along b": 2.13, "along c": 2.16}, "birefringence_at_long_wavelengths": 0.066, "birefringence_at_589_nm": 0.089, "abbe_number": 24, "onset_of_direct_absorption_at_1_per_μm_eV": 3.97, "onset_above_band_gap_eV": 0.12, "onset_of_direct_absorption_at_10_per_μm_eV": 4.06, "direct_absorption_at_589_nm_per_μm": 0, "efficiency_of_an_ideal_solar_cell_0.5_μm_thick_by_direct_absorption_percent": 0.0}, "measured": ["Measured on UO2(TeO3) (schmitterite, Pca21): refractive index 2.05 (at 589 nm, middle principal value).", "Measured on UO2TeO3 (schmitterite): refractive index 2.05 (single crystal, at 589 nm, middle principal value)."], "ground_state": {"method": "r²SCAN+rVV10", "program": "dft", "energy_above_hull_meV_per_atom": 0, "magnetic_order": "none"}, "notes_on_the_results": {"notes": ["Every transition is moved up by 1.54 eV, which makes the least direct gap 3.89 eV, as in HSE06. The band gap in HSE06 is 3.84 eV, and without phonons nothing is absorbed between the two.", "The transition across r²SCAN+rVV10's least direct gap, at Γ, is forbidden or nearly so: its Kane energy 2|p|²/m is under 0.01 eV. The first transition at that point whose mean Kane energy is 1 eV or more lies 2.45 eV higher.", "The polarisations' onsets lie close together: their spread, from where one reaches 1 per μm to where all do, is 0.02 eV.", "Up to 11 eV, the mean ε₂, smoothed, has peaks of 2.1 at 4.7 eV, 5.6 at 7.6 eV and 5.6 at 9.1 eV.", "Local fields would lower the index and the absorption most for light polarised perpendicular to its layers. In our tests on four layered semiconductors, that index less the one within the layers was 0.2 to 0.6 too high, so a large birefringence may be half the real one, and a small one many times too small or of the wrong sign. With an empty 5f shell, the real absorption can begin far under HSE06's gap. UO₃'s begins about 1 eV under it (Wei et al., Chem. Sci. 16, 6744, 2025), and uranyl salts absorb from 2.5 eV (Skrodzki et al., Sci. Rep. 8, 11629, 2018), though our HSE06 gives UO₂F₂ a gap of 5.0 eV. If p, d or f levels of uranium and Te form a band edge, spin–orbit coupling mixes them, which can brighten a weak or forbidden transition, though not one that parity forbids. r²SCAN+rVV10 misplaces the f levels of uranium, so the transitions from or to them are unreliable.", "Spin–orbit coupling, which is left out, narrows the least direct gap by 0.24 eV, and may move the onsets by as much.", "A uranyl group also absorbs light from about 2.5 eV (Skrodzki et al., 2018, Sci. Rep. 8, 11629), by an excitation within the group, which a band gap leaves out."]}, "run_times": {"this_property": ["HSE06 single point with band energies (28 atoms, 45 k-points, bands at 9 k-points): 9.2 min on 16 vCPUs (AMD EPYC).", "r²SCAN+rVV10 single point with independent-particle optics, 2 runs (28 atoms, 54 k-points): 26 s (1 k-point for the optics, 89 empty bands) and 4.2 min (135 empty bands) on 16 vCPUs (AMD EPYC).", "Together these used 3.7 vCPU-hours."]}}